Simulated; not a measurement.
{"formula": "Ir2Ga", "space_group": "P2/m", "property": "relaxed structure and formation energy", "method": {"name": "r²SCAN", "program": "our DFT code", "known_error": "On alloys and other crystals with few anions or none in our tests, it missed measured formation enthalpies by 0.05 eV per atom and volumes by 1.5% on average. Its competing phases and elements may have used any of our builds. Put on one zero, their energies agreed within 0.13 meV per atom in nine of ten, but about one magnetic run in fifty ended in another state."}, "notes": ["A learned potential took the relaxation's first steps, and DFT finished it. No distortion of lower symmetry was looked for, except any that an order of spins or orbitals brings, so the crystal may be unstable against one.", "The values with spin–orbit coupling rest on a further run, with no atom moved. All the others leave it out. In our tests on six compounds, our DFT code and VASP differed by 0.01 eV per atom on average in the coupling's effect on the formation energy.", "The hull is built from a list of measured and predicted phases of these elements, in the same method. Most of those were relaxed by a learned potential and then loosely by DFT, which in a few left the potential's cell as it was.", "In our tests the cohesive energies of 22 transition metals missed by 0.4 eV per atom on average, and a compound carries its elements' errors in proportion.", "The states at the Fermi level are averaged over about 0.1 eV.", "A label such as Ir1 counts that element's sites, in the structure's order.", "The formation energy is relative to fcc Ir and α-Ga.", "Our list of phases has no other structure of this formula, so none was compared."], "structure": {"cell": {"a": 4.626, "b": 2.804, "c": 6.572, "beta": 98.6}, "sites": [["Ir", "1a", 0, 0, 0], ["Ir", "1e", 0.5, 0.5, 0], ["Ir", "2m", 0.2669, 0, 0.6545], ["Ga", "2n", 0.2258, 0.5, 0.3223]], "relaxed_in": "r²SCAN", "before_relaxation": {"source": "a calculated one from the Alexandria database", "space_group": "P2/m", "cell": {"a": 4.674, "b": 2.83, "c": 6.632, "beta": 98.6}, "sites": [["Ir", "1a", 0, 0, 0], ["Ir", "1e", 0.5, 0.5, 0], ["Ir", "2m", 0.2661, 0, 0.6549], ["Ga", "2n", 0.2264, 0.5, 0.322]]}}, "values": {"formation_energy_eV_per_atom": -0.262, "energy_above_hull_meV_per_atom": 32, "cohesive_energy_eV_per_atom": 5.96, "band_gap_eV": 0.0, "states_at_fermi_level_per_eV_per_atom": 0.44, "unenhanced_sommerfeld_coefficient_mJ_per_K2_per_mol_of_atoms": 1.04, "density_g_per_cm3": 17.89, "volume_Å3_per_atom": 14.05, "magnetic_order": "none", "formation_energy_with_spin_orbit_eV_per_atom": -0.245, "band_gap_with_spin_orbit_eV": 0.0, "states_at_fermi_level_with_spin_orbit_per_eV_per_atom": 0.5, "dimensions_of_bonding": 3, "is_polar": false, "nearest_neighbours_Å": {"Ir–Ga": 2.58}, "neighbours": {"Ir1": "4 Ga at 2.62 Å and 8 Ir (4 at 2.70, 2 at 2.74 and 2 at 2.80 Å) [cuboctahedron]", "Ir2": "2 Ga at 2.63 Å and 10 Ir (4 at 2.70, 4 at 2.75 and 2 at 2.80 Å) [cuboctahedron]", "Ir3": "6 Ga (2 at 2.58, 2 at 2.70 and 2 at 2.72 Å) and 6 Ir at 2.74 to 2.95 Å", "Ga": "9 Ir at 2.58 to 2.72 Å and 2 Ga at 2.80 Å"}, "lowest_mixture_of_other_formulas": [{"formula": "IrGa", "space_group": "C2/m", "share_of_atoms": 0.667, "formation_energy_eV_per_atom": -0.441, "structure_is_by_analogy": true}, {"formula": "Ir", "share_of_atoms": 0.333}], "energy_above_that_mixture_meV_per_atom": 32}, "notes_on_the_results": {"notes": ["The IrGa in the mixture lies 11 meV per atom below a measured form, which is in space group Pm-3m (COD 1523837).", "The relaxed crystal is itself among the listed phases, one from Alexandria.", "No lower state came from starting with parallel spins."]}, "run_times": {"relaxation_and_ground_state": ["The learned potential PET-MAD, first guess at the structure, which DFT may not use (6 atoms): 13 s on 4 vCPUs (AMD EPYC).", "Our DFT code, r²SCAN single point, 5 runs (6 atoms): from 10 s (100 k-points, spin-polarised) to 24 s (1,056 k-points) on 4 vCPUs (AMD EPYC), summing to 74 s.", "Our DFT code, r²SCAN relaxation, 2 runs (6 atoms): 9 s (440 k-points, 5 steps) and 13 s (1,056 k-points, 4 steps) on 16 vCPUs (AMD EPYC).", "Our DFT code, r²SCAN single point with band energies (6 atoms, 490 k-points, bands at 672 k-points): 11 s on 16 vCPUs (AMD EPYC).", "Our DFT code, r²SCAN single point with density of states (6 atoms, 252 k-points, 2,016-point k-mesh for the density of states): 8 s on 16 vCPUs (AMD EPYC).", "Our DFT code, r²SCAN+SOC single point with density of states (6 atoms, 252 k-points, 2,016-point k-mesh for the density of states): 30 s on 16 vCPUs (AMD EPYC).", "Together these used 25 vCPU-minutes."]}}